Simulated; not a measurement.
{"formula": "YCdInS4", "space_group": "Imma", "property": "Bader charges", "method": {"name": "r²SCAN, with Bader's analysis of the density", "program": "our DFT code", "known_error": "In our tests on over 100 crystals, our DFT code's and VASP's mean charges of an element differed by 0.01 e in the median, and by about 0.3 e at most, in perchlorates, where our DFT code's match a calculation with all the electrons."}, "notes": ["Sites are numbered by element in the order of the structure's list, and are given only where an element's atoms differ by 0.05 e or more.", "A Bader charge is not an oxidation state: in a salt it's usually smaller, and in an alloy it also counts how the atoms share the space.", "Our own script averages the atoms' charges, and gives any maximum of the density on a bond between two like atoms of a non-metal or metalloid to those atoms.", "The remaining notes are on the crystal's structure and ground state.", "The gap in r²SCAN is typically 20 to 30% too narrow, by our tests."], "structure": {"cell": {"a": 7.812, "b": 7.873, "c": 11.12}, "sites": [["Y", "4a", 0, 0, 0], ["Cd", "4e", 0, 0.25, 0.6239], ["In", "4c", 0.25, 0.25, 0.25], ["S", "8h", 0, 0.0223, 0.2469], ["S", "8i", 0.2385, 0.25, 0.0109]], "relaxed_in": "r²SCAN", "starting_structure": "a calculated one from the Alexandria database"}, "values": {"mean_charges_e": {"Y": 2.06, "Cd": 1.0, "In": 1.47, "S": -1.13}, "charges_of_unlike_sites_e": {"S1": -1.08, "S2": -1.19}, "mean_basin_volumes_Å3": {"Y": 14.2, "Cd": 21.4, "In": 15.3, "S": 30.0}}, "ground_state": {"method": "r²SCAN", "program": "our DFT code", "energy_above_hull_meV_per_atom": 31, "magnetic_order": "none"}, "run_times": {"this_property": ["Our DFT code, r²SCAN single point with Bader charges (14 atoms, 5×5×5 k-mesh): 35 s on 4 vCPUs (Intel Xeon)."]}}